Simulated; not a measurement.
{"formula": "LiVTe2", "space_group": "C2/m", "property": "Bader charges", "method": {"name": "r²SCAN, with Bader's analysis of the density", "program": "our DFT code", "known_error": "In our tests on over 100 crystals, our DFT code's and VASP's mean charges of an element differed by 0.01 e in the median, and by about 0.3 e at most, in perchlorates, where our DFT code's match a calculation with all the electrons."}, "notes": ["A Bader charge is not an oxidation state: in a salt it's usually smaller, and in an alloy it also counts how the atoms share the space.", "Our own script averages the atoms' charges, and gives any maximum of the density on a bond between two like atoms of a non-metal or metalloid to those atoms.", "Electrons between the atoms, as in an electride, count as an atom's unless the density has a maximum there.", "The values leave out spin–orbit coupling.", "The remaining notes are on the crystal's structure and ground state.", "r²SCAN can give a metal moments that are too large, or that the real one lacks, and can choose the wrong order."], "structure": {"cell": {"a": 7.21, "b": 3.856, "c": 6.752, "beta": 90.08}, "sites": [["Li", "2a", 0, 0, 0], ["V", "2c", 0, 0, 0.5], ["Te", "4i", 0.3249, 0, 0.7311]], "relaxed_in": "r²SCAN", "starting_structure": "a calculated one from the Alexandria database"}, "values": {"mean_charges_e": {"Li": 0.89, "V": 1.18, "Te": -1.04}, "mean_basin_volumes_Å3": {"Li": 4.0, "V": 12.3, "Te": 38.8}}, "ground_state": {"method": "r²SCAN", "program": "our DFT code", "energy_above_hull_meV_per_atom": 23, "magnetic_order": "ferromagnetic"}, "notes_on_the_results": {"notes": ["The remaining notes are on the crystal's structure and ground state.", "The crystal's relaxation began in space group P-3m1 with 4 atoms in the primitive cell, and didn't keep that symmetry."]}, "run_times": {"this_property": ["Our DFT code, r²SCAN single point with Bader charges (4 atoms, 2,160 k-points, spin-polarised): 77 s on 16 vCPUs (Intel Xeon)."]}}